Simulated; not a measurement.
{"material": "amorphous SiO₂/largely crystalline HfO₂ with an oxide layer of 75% Pr and 25% Ba", "family": "dipole layers between amorphous silica and largely crystalline hafnia", "design": {"dopant": "Ba", "codopant": "Pr", "share": 75}, "added_cations_1e14_per_cm2": {"Ba": 1.81, "Pr": 5.44}, "method": "Learned potentials made this structure. NEP89 quenched the two films, and PET-MAD relaxed them, and then, with every mass set to 25 u, melted the middle of the stack at 5000 K, held it at 3200 K for 4.5 ps, cooled it to 1400 K in 9 ps and then to 100 K, and relaxed it. r²SCAN in our DFT code at 500 eV (PAW, Γ point, dipole correction) then relaxed it for up to 12 steps, towards 0.12 eV/Å. Atoms tagged 0 stayed where the potentials put them, and those tagged 2 moved as one body. The undoped stacks' and crystalline oxides' values were calculated beforehand in our DFT code, with the same PAW files. A threshold shift is the vacuum step of a blank, which is the same stack with a layer of HfO₂, less this stack's. The learned potential is poor for open 4f shells, so it melted La in place of Pr, and only the DFT relaxation tells the two apart. There Pr is trivalent, with its 4f electrons held in the core, so their levels are left out of the gap.", "check_against_measurements": "This method missed its check: for six elements, differences between mean shifts were 0.32 V off, where 0.25 was allowed and predicting no change gives 0.44. That supports a large change's direction, and not its size. The other quantities are unchecked. No measured shift was compared for Ba. No measured shift was compared for Pr.", "limits": "There is no silicon channel, gate metal or fixed charge, and the layer was put at the interface by hand. The potentials have no explicit long-range electrostatics. PET-MAD's energies favour large dipoles more than r²SCAN's do, so it probably exaggerates differences between layers. The slab's free faces can set its gap. The melt's height is fixed by an assumed volume for each oxide, which the added thickness mostly repeats.", "note": "This is one small glass. Its step scatters from glass to glass by 0.6 to 1.2 V, depending on the layer, so only the mean of many is a prediction. A state's shares are as our DFT code divides it among the atoms, and another division would give other shares.", "caution": "Some of these results are doubtful; see the notes after them.", "zero_of_the_shifts": "The blank only adds HfO₂ to HfO₂, which should shift nothing, yet its vacuum step lies 0.26 ± 0.05 V from that of the stack with no layer, for an unknown cause. So the zero of these shifts is unsure by about that much, and those from the blank were mostly more negative than the measured ones.", "threshold_shift_of_all_cells_V": {"mean": -0.905, "standard_error": 0.081, "cells": 128, "mean_from_the_stack_with_no_layer": -0.641}, "r2SCAN": {"vacuum_step_hafnia_less_silica_eV": -1.032, "slab_gap_eV": 3.673, "highest_filled_state_shares": {"Si": 0.01, "O": 0.95, "Hf": 0.01, "Ba": 0.01, "Pr": 0.03}, "lowest_empty_state_shares": {"Si": 0.0, "O": 0.43, "Hf": 0.57, "Ba": 0.0, "Pr": 0.0}, "threshold_shift_V": -0.508, "largest_force_left_eV_per_angstrom": 0.115, "dopants": {"Ba": {"effective_coordination_number": 4.84, "oxygen_bond_angstrom": 2.719, "share_of_its_oxygens_on_Si": 0.7, "share_of_its_oxygens_on_Hf": 0.4}, "Pr": {"effective_coordination_number": 6.22, "oxygen_bond_angstrom": 2.449, "share_of_its_oxygens_on_Si": 0.48, "share_of_its_oxygens_on_Hf": 0.61}}, "Si_O_Si_bridges": 42, "oxygens_on_one_Si": 12, "O_O_bonds": 0}, "structure_from_the_learned_potentials": {"cell_angstrom": [10.5, 10.5, 30.0], "elements": "Si O Si O O O O Si Si Si O Si Si O O O O O Si O O O Si Si O O Si O O Si Si O Si O O O O O Si O O Si O O O O O Si Si O O O O Si Si O O O O O O Si Si O O O O Si O Si O O O Hf Hf O Hf Hf O Hf Hf O O O O O O O O O Hf Hf Hf O O O O O O O Hf Hf Hf Hf O O O O Hf O O O Hf O O Hf O O O O O Hf O O O O O Hf O O O O Hf O Hf Hf Hf Hf O O O O O Hf Ba Pr O O Pr O O O Pr Pr O O Pr O O O Pr O Ba", "tags": "1111100100001101100111010101011000010011100001010010110000011100101110112221112112112111112221111212111212121111121222121121221211121111121112211111111111111111111", "positions_angstrom": [[7.225, 6.567, 10.22], [0.427, 10.07, 12.37], [1.88, 4.377, 10.825], [6.916, 6.792, 16.032], [7.188, 0.288, 9.941], [4.228, 0.771, 6.21], [3.615, 0.023, 8.564], [10.319, 6.501, 10.351], [8.544, 1.323, 6.326], [1.654, 8.799, 6.83], [7.317, 7.693, 6.307], [6.32, 3.353, 6.362], [6.939, 4.466, 12.554], [6.878, 2.762, 10.406], [10.498, 6.438, 8.751], [6.773, 7.998, 10.817], [8.486, 3.838, 12.514], [3.289, 8.769, 6.661], [4.272, 9.977, 7.179], [5.83, 0.541, 11.987], [7.071, 5.516, 13.843], [8.775, 6.366, 10.642], [1.027, 1.058, 6.041], [5.564, 3.022, 9.379], [3.034, 5.487, 8.227], [4.441, 2.133, 10.075], [7.544, 6.204, 6.949], [6.586, 5.444, 11.282], [8.376, 9.32, 8.19], [6.956, 1.335, 11.197], [9.236, 2.429, 12.715], [3.107, 3.1, 7.336], [0.102, 6.146, 7.171], [7.594, 2.522, 5.777], [7.888, 10.376, 5.91], [0.015, 2.097, 11.731], [9.104, 5.886, 6.642], [1.35, 9.315, 8.372], [7.631, 5.461, 15.385], [9.788, 0.123, 10.067], [0.357, 7.888, 11.003], [2.081, 4.222, 7.871], [1.308, 1.248, 7.646], [0.946, 4.78, 6.864], [2.177, 1.953, 5.263], [2.291, 3.589, 12.145], [8.712, 1.345, 7.97], [10.368, 7.036, 14.96], [7.343, 9.203, 6.91], [6.665, 4.953, 6.369], [8.184, 1.275, 12.261], [1.139, 9.95, 5.783], [9.224, 5.895, 15.293], [4.062, 5.769, 9.435], [8.544, 0.18, 9.094], [5.803, 9.532, 7.302], [6.145, 2.661, 7.84], [0.892, 7.412, 6.521], [7.179, 6.339, 8.528], [9.686, 2.128, 14.236], [1.575, 3.717, 9.357], [0.361, 0.629, 11.145], [2.012, 0.276, 8.758], [4.918, 3.121, 5.525], [3.142, 5.47, 10.781], [10.025, 1.533, 5.681], [1.758, 0.698, 10.292], [0.604, 8.444, 12.504], [5.175, 4.594, 9.286], [3.613, 2.255, 6.036], [4.532, 7.272, 9.524], [9.967, 7.829, 13.559], [2.025, 9.655, 22.888], [9.031, 7.984, 24.019], [0.292, 5.547, 22.41], [8.798, 6.494, 18.245], [9.06, 2.642, 21.883], [1.425, 9.338, 17.085], [9.041, 4.558, 22.916], [3.851, 4.276, 19.327], [5.643, 8.639, 20.191], [7.282, 6.739, 24.146], [1.521, 7.678, 18.34], [7.541, 1.018, 21.582], [5.53, 1.592, 23.593], [3.361, 5.91, 20.398], [2.238, 0.064, 18.518], [4.482, 7.608, 14.22], [2.723, 4.875, 17.752], [1.566, 10.198, 15.096], [3.772, 0.256, 23.426], [7.274, 0.256, 23.437], [5.529, 7.992, 24.012], [3.636, 8.704, 20.378], [3.777, 3.668, 21.488], [5.462, 10.433, 19.416], [0.098, 8.872, 20.643], [3.784, 9.178, 24.729], [8.925, 9.138, 18.762], [9.032, 1.588, 23.609], [9.063, 10.267, 20.52], [0.764, 1.523, 15.302], [3.846, 1.019, 19.296], [3.792, 5.551, 22.409], [5.338, 5.136, 18.395], [2.031, 1.592, 23.591], [4.063, 2.252, 17.559], [2.02, 7.085, 22.212], [3.383, 9.342, 14.265], [3.735, 1.145, 21.505], [7.492, 6.023, 20.468], [5.24, 2.702, 19.783], [2.012, 2.688, 21.846], [5.542, 4.564, 22.906], [7.517, 9.585, 15.921], [0.271, 0.254, 23.436], [5.522, 7.084, 22.206], [3.782, 6.737, 24.149], [7.436, 4.146, 16.269], [0.277, 9.174, 24.737], [5.798, 3.397, 12.922], [7.901, 8.258, 17.266], [7.271, 9.177, 24.737], [7.586, 8.84, 20.821], [2.041, 4.562, 22.907], [0.282, 6.733, 24.155], [7.334, 3.582, 21.311], [7.297, 5.548, 22.408], [0.27, 3.6, 21.406], [3.507, 9.948, 12.293], [1.112, 3.022, 16.732], [5.531, 9.657, 22.877], [3.093, 3.414, 16.297], [0.132, 0.693, 17.067], [0.403, 2.123, 18.56], [9.028, 7.354, 20.112], [5.558, 2.69, 21.808], [2.028, 7.987, 24.017], [9.881, 3.813, 18.522], [6.169, 7.991, 18.373], [0.13, 1.028, 21.596], [9.035, 7.081, 22.211], [9.025, 9.651, 22.891], [1.872, 7.844, 20.307], [6.952, 8.41, 13.626], [3.066, 5.85, 13.425], [1.227, 6.166, 15.05], [0.268, 6.219, 20.413], [4.871, 9.322, 10.531], [4.695, 0.248, 14.606], [2.174, 2.584, 19.683], [9.23, 1.538, 19.569], [7.486, 4.359, 18.757], [0.437, 5.615, 17.577], [3.127, 8.638, 16.341], [0.584, 5.317, 11.15], [4.527, 6.784, 16.768], [10.265, 8.058, 16.245], [1.991, 7.975, 13.132], [2.506, 2.33, 14.69], [3.928, 1.843, 12.529], [3.995, 4.894, 15.327], [6.545, 1.402, 15.75]]}, "structure_after_r2SCAN": {"cell_angstrom": [10.5, 10.5, 30.0], "elements": "Si O Si O O O O Si Si Si O Si Si O O O O O Si O O O Si Si O O Si O O Si Si O Si O O O O O Si O O Si O O O O O Si Si O O O O Si Si O O O O O O Si Si O O O O Si O Si O O O Hf Hf O Hf Hf O Hf Hf O O O O O O O O O Hf Hf Hf O O O O O O O Hf Hf Hf Hf O O O O Hf O O O Hf O O Hf O O O O O Hf O O O O O Hf O O O O Hf O Hf Hf Hf Hf O O O O O Hf Ba Pr O O Pr O O O Pr Pr O O Pr O O O Pr O Ba", "tags": "1111100100001101100111010101011000010011100001010010110000011100101110112221112112112111112221111212111212121111121222121121221211121111121112211111111111111111111", "positions_angstrom": [[7.246, 6.637, 10.191], [0.428, 10.174, 12.322], [1.897, 4.461, 10.811], [7.098, 7.005, 15.793], [7.193, 0.32, 9.938], [4.228, 0.771, 6.21], [3.615, 0.023, 8.564], [10.346, 6.582, 10.34], [8.544, 1.323, 6.326], [1.654, 8.799, 6.83], [7.317, 7.693, 6.307], [6.32, 3.353, 6.362], [7.034, 4.531, 12.461], [6.918, 2.805, 10.362], [10.498, 6.438, 8.751], [6.768, 8.069, 10.758], [8.589, 3.965, 12.329], [3.289, 8.769, 6.661], [4.272, 9.977, 7.179], [5.938, 0.56, 12.018], [7.188, 5.607, 13.706], [8.798, 6.525, 10.655], [1.027, 1.058, 6.041], [5.585, 3.041, 9.368], [3.034, 5.487, 8.227], [4.511, 2.088, 10.065], [7.544, 6.204, 6.949], [6.607, 5.488, 11.204], [8.376, 9.32, 8.19], [7.002, 1.398, 11.19], [9.318, 2.564, 12.592], [3.107, 3.1, 7.336], [0.102, 6.146, 7.171], [7.594, 2.522, 5.777], [7.888, 10.376, 5.91], [0.081, 2.212, 11.605], [9.104, 5.886, 6.642], [1.35, 9.315, 8.372], [7.768, 5.614, 15.23], [9.799, 0.149, 10.048], [0.456, 7.985, 10.889], [2.081, 4.222, 7.871], [1.308, 1.248, 7.646], [0.946, 4.78, 6.864], [2.177, 1.953, 5.263], [2.38, 3.694, 12.111], [8.712, 1.345, 7.97], [10.466, 7.14, 14.782], [7.343, 9.203, 6.91], [6.665, 4.953, 6.369], [8.276, 1.38, 12.198], [1.139, 9.95, 5.783], [9.381, 5.953, 15.144], [4.077, 5.836, 9.4], [8.544, 0.18, 9.094], [5.803, 9.532, 7.302], [6.145, 2.661, 7.84], [0.892, 7.412, 6.521], [7.179, 6.339, 8.528], [9.767, 2.329, 14.119], [1.581, 3.752, 9.369], [0.377, 0.712, 11.086], [2.012, 0.276, 8.758], [4.918, 3.121, 5.525], [3.14, 5.587, 10.746], [10.025, 1.533, 5.681], [1.775, 0.751, 10.261], [0.665, 8.559, 12.386], [5.143, 4.6, 9.29], [3.613, 2.255, 6.036], [4.541, 7.342, 9.456], [10.022, 7.88, 13.38], [2.178, 9.953, 22.609], [9.184, 8.281, 23.739], [0.445, 5.845, 22.131], [8.921, 6.742, 18.005], [9.215, 2.933, 21.599], [1.533, 9.568, 16.895], [9.193, 4.855, 22.636], [4.015, 4.575, 19.064], [5.797, 8.902, 19.9], [7.435, 7.036, 23.867], [1.581, 7.929, 18.137], [7.664, 1.324, 21.318], [5.682, 1.889, 23.314], [3.519, 6.21, 20.132], [2.414, 0.268, 18.282], [4.603, 7.809, 14.037], [2.881, 5.153, 17.499], [1.652, 10.413, 14.94], [3.925, 0.554, 23.146], [7.426, 0.553, 23.158], [5.681, 8.29, 23.733], [3.796, 9.002, 20.122], [3.94, 3.962, 21.22], [5.63, 10.711, 19.158], [0.236, 9.187, 20.405], [3.936, 9.476, 24.449], [9.071, 9.404, 18.5], [9.185, 1.885, 23.329], [9.182, 10.55, 20.254], [0.861, 1.747, 15.161], [4.003, 1.276, 19.036], [3.945, 5.848, 22.129], [5.491, 5.435, 18.159], [2.184, 1.889, 23.311], [4.208, 2.489, 17.299], [2.173, 7.382, 21.932], [3.459, 9.517, 14.143], [3.893, 1.434, 21.233], [7.621, 6.342, 20.204], [5.397, 2.986, 19.513], [2.179, 2.986, 21.578], [5.695, 4.862, 22.626], [7.651, 9.818, 15.649], [0.424, 0.551, 23.156], [5.675, 7.382, 21.927], [3.934, 7.034, 23.87], [7.517, 4.328, 16.136], [0.43, 9.471, 24.458], [5.981, 3.387, 12.884], [8.046, 8.51, 17.001], [7.424, 9.474, 24.458], [7.721, 9.134, 20.555], [2.194, 4.859, 22.628], [0.435, 7.03, 23.876], [7.491, 3.882, 21.027], [7.45, 5.846, 22.129], [0.432, 3.889, 21.144], [3.526, 10.11, 12.162], [1.227, 3.277, 16.55], [5.683, 9.954, 22.597], [3.211, 3.643, 16.073], [0.245, 0.942, 16.925], [0.522, 2.425, 18.363], [9.184, 7.634, 19.835], [5.722, 2.972, 21.528], [2.18, 8.285, 23.738], [10.01, 4.1, 18.331], [6.292, 8.276, 18.07], [0.284, 1.319, 21.316], [9.187, 7.378, 21.931], [9.178, 9.949, 22.612], [2.013, 8.187, 20.068], [7.112, 8.571, 13.403], [3.128, 6.046, 13.269], [1.347, 6.302, 14.896], [0.422, 6.51, 20.151], [4.924, 9.465, 10.463], [4.656, 0.518, 14.476], [2.322, 2.843, 19.429], [9.327, 1.852, 19.354], [7.645, 4.629, 18.558], [0.592, 5.876, 17.363], [3.214, 8.796, 16.167], [0.606, 5.404, 11.161], [4.708, 6.986, 16.482], [10.35, 8.202, 16.025], [2.055, 8.145, 13.037], [2.597, 2.519, 14.527], [4.011, 1.943, 12.498], [4.152, 5.07, 15.082], [6.656, 1.662, 15.452]]}, "notes_on_the_results": {"known_limit": "Where our DFT code holds a lanthanide's 4f shell in the core, it uses pslibrary's PAW files with an added f projector. That projector was set by agreement with VASP, so a repeat in VASP isn't wholly independent. "}, "run_times": ["melt and quench of 2 cells with the learned potential PET-MAD, 64 runs (163 atoms): 4,009 to 5,451 s each on 4 vCPUs (AMD EPYC).", "r²SCAN relaxation in our DFT code, 128 runs (163 atoms): 138 to 1,197 s each on 16 vCPUs (AMD EPYC, Intel Xeon).", "HSE06 single point in our DFT code, 4 runs (163 atoms): 580 to 788 s each on 16 vCPUs (AMD EPYC)."]}